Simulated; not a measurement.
{"formula": "Li3Pu3SnS8", "space_group": "R-3m", "property": "plasma frequency and Fermi velocity", "method": {"name": "r²SCAN", "program": "The DFT code and BoltzTraP2 26.3.1", "known_error": "In our tests on 28 metals, its plasma frequencies missed the measured ones by 13% in the median and were mostly too high, most of all in the magnets Fe and FeSn, at 1.7 and 2.6 times the measured."}, "notes": ["BoltzTraP2 interpolated the bands from 189 irreducible k-points. The sums over the Fermi surface are at 300 K, without spin–orbit coupling. The plasma frequency is Drude's, unscreened. All electrons are taken to have one mean free path λ, which isn't calculated. Correlations that make electrons heavier are left out.", "In reality an actinide's 5f bands are much changed by spin–orbit coupling and by correlation, which are left out, so these figures are only a rough guide wherever those bands reach the Fermi level.", "These are the figures of the magnetic order that is given, and can change much with that order.", "The remaining notes are on the crystal's structure and ground state.", "A partly filled 5f shell has several states in r²SCAN, and a calculation can end in one that is up to 0.1 eV per atom above the lowest, with another gap and another ranking of the magnetic orders.", "r²SCAN puts the filled 5f levels of plutonium too high and the empty ones too low, which can close a gap, and then makes its magnetic order unreliable.", "r²SCAN can give a metal moments that are too large, or that the real one lacks, and can choose the wrong order."], "caution": "The crystal's structure or ground state is in some doubt; see the notes after the results.", "values": {"plasma_frequency_eV": 0.74, "rms_fermi_velocity_1e5_m_per_s": 1.38, "resistivity_times_mean_free_path_1e-16_ohm_m2": 245, "lowest_plasma_frequency_eV": 0.37, "highest_plasma_frequency_eV": 0.87, "resistivity_times_mean_free_path_along_best_axis_1e-16_ohm_m2": 184, "resistivity_times_mean_free_path_along_worst_axis_1e-16_ohm_m2": 709, "spin_polarisation_of_current_percent": 23}, "structure": {"cell": {"a": 7.966, "c": 18.332}, "sites": [["Li", "9d", 0.5, 0, 0.5], ["Pu", "9e", 0.5, 0, 0], ["Sn", "3a", 0, 0, 0], ["S", "6c", 0, 0, 0.2494], ["S", "18h", 0.1548, 0.8452, 0.0807]], "relaxed_in": "r²SCAN", "starting_structure": "a calculated one from the Alexandria database"}, "ground_state": {"method": "r²SCAN", "program": "dft", "energy_above_hull_meV_per_atom": 37, "magnetic_order": "ferromagnetic", "kind_of_order_is_decided_in_this_method": false}, "notes_on_the_results": {"notes": ["The plasma frequency is 0.87 eV in the ab plane and 0.37 along c, with a root mean square of 0.74.", "The resistivity times λ is 184 × 10⁻¹⁶ Ω m² in the ab plane and 709 along c, with a harmonic mean of 245.", "The mean plasma frequency is 0.58 eV for the majority spin and 0.46 eV for the minority spin, which add in squares. In these sums the two spins have 0.23 and 0.01 states per eV and atom, with root-mean-square velocities of 1.11 and 3.88 × 10⁵ m/s. With one relaxation time, the current's spin polarisation is 23%, in favour of the majority spin.", "The remaining notes are on the crystal's structure and ground state.", "The ground state's moments on plutonium are the spins alone, without the orbital moments that spin–orbit coupling brings. The real moments on plutonium, and their order, may be quite different, or they may vanish.", "The magnetic order is undecided, since the lowest states are too close to rank with confidence.", "Spin–orbit coupling takes the ground state's density of states at the Fermi level from 0.22 to 0.27 per eV per atom."]}, "run_times": {"this_property": ["r²SCAN single point with band energies, 5 runs (15 atoms, 400 k-points, spin-polarised): from 81 s (bands at 77 k-points) to 3.2 min (bands at 320 k-points) on 16 vCPUs (Intel Xeon), summing to 11 min.", "BoltzTraP2, band interpolation and Boltzmann transport, 3 runs (15 atoms, 7 bands): from 3 s (32 irreducible k-points) to 4 s (189 irreducible k-points) on 4 vCPUs (AMD EPYC), summing to 10 s.", "Together these used 2.9 vCPU-hours."]}}